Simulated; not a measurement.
{"formula": "SrPtSn", "space_group": "C2/m", "property": "optical response and colour of a metal", "method": {"name": "r²SCAN", "program": "dft", "known_error": "In our tests on 21 metals, its reflectance near 633 nm missed the measured one by 4 percentage points in the median, but by 19 to 28 in copper, TiN and AuAl₂, and in an earlier test by 38 in VN."}, "notes": ["The spectrum is that of independent particles, without local fields or spin–orbit coupling. The free electrons' damping isn't calculated, but taken as 0.1 eV. The transitions between bands are smeared by 0.1 eV, and their lifetimes, which would smooth peaks and dips, are left out.", "A reflectance is a flat surface's at normal incidence, and the colour is that of its mirror reflection in daylight. They and ε are means over polarisations. The film is free-standing and has that mean ε, and the sunlight is AM1.5G. The sphere is far smaller than the wavelength, and a value for a range is a mean over photon energy.", "The lowest plasmon is taken as the first energy at which ε₁ rises through zero with an ε₂ under 2, or under 5 if that zero is sharp. The strongest peak of energy loss can lie far higher. Over 8 eV ε₁ often grazes zero, so the plasmon can be many eV wide, and another zero could have counted. Its energy hasn't been tested against measurement."], "values": {"unscreened_plasma_energy_of_free_electrons_eV": 3.64, "least_unscreened_plasma_energy_over_polarisations_eV": 2.37, "polarisation_of_plasmon_and_onset": "in the direction in which the crystal conducts best", "lowest_plasmon_eV": 11.54, "interband_onset_eV": null, "reflectance_percent": {"450 nm": 38, "550 nm": 48, "633 nm": 54, "650 nm": 55}, "permittivity_at_633_nm": {"ε1": -3.5, "ε2": 13}, "interband_ε2": {"0.5 eV": 29, "0.75 eV": 30, "1 eV": 28, "1.25 eV": 24, "1.5 eV": 17, "2 eV": 13, "3 eV": 7.1, "5 eV": 5.9}, "plasmonic_quality_−ε1/ε2_at_633_nm": 0.26, "colour_CIELAB": {"L*": 75, "a*": 0, "b*": 10, "C*": 10}, "sunlight_absorbed_by_an_opaque_piece_percent": 47, "daylight_through_a_10_nm_film_percent": 38, "width_of_hyperbolic_range_eV": 0.0, "absorption_of_a_small_sphere_in_water_um2_per_um3": {"400 to 700 nm": 26, "700 to 1350 nm": 6.4}, "mean_interband_ε2_from_800_to_2500_nm": 26}, "structure": {"cell": {"a": 12.046, "b": 4.661, "c": 5.815, "beta": 100.73}, "sites": [["Sr", "4i", 0.1216, 0, 0.3215], ["Pt", "4i", 0.2024, 0, 0.8613], ["Sn", "4i", 0.4032, 0, 0.1775]], "relaxed_in": "r²SCAN", "starting_structure": "a calculated one from the Alexandria database"}, "ground_state": {"method": "r²SCAN", "program": "dft", "energy_above_hull_meV_per_atom": 40, "magnetic_order": "none"}, "notes_on_the_results": {"notes": ["The free electrons' plasma energy is 3.64 eV (4.6 along b, 3.6 along a and 2.4 perpendicular to the ab plane). The plasmon is given for light polarised in the direction in which the crystal conducts best. That polarisation's ε₁ first rises through zero at 3.53 eV, but with an ε₂ of 6.6 that is too damped to count as a plasmon. The lowest zero that is sharp, or has little loss, is the plasmon at 11.54 eV.", "For light polarised in the direction in which the crystal conducts best, the ε₂ of the transitions between bands is already over 1 at 0.3 eV, the lowest energy that is looked at, so no onset is given. A clear window, in which it stays under 1 just above the plasmon, is looked for only where the plasmon lies under 5 eV.", "At 633 nm, by axis, ε is −7.1 + 13i along b, −4.4 + 11i perpendicular to the bc plane and 1.1 + 16i along c. Depending on the polarisation, the reflectance runs from 50 to 60%, a contrast of 10 points.", "The absorption of a small sphere of it in water has no strong, clear peak between 0.5 and 5 eV, but rises to 74 μm² per μm³ by 5 eV. The sphere's plasmon needs ε₁ near −3.5 and a small ε₂.", "From 0.41 eV to 3.53 eV, ε₁ is negative for one polarisation and positive for another, and that is the widest of several such stretches. But to count as hyperbolic it has to be larger in size than ε₂ in both, and no such range is 0.05 eV wide. Within that stretch it comes nearest at 0.58 eV, where ε is −32 + 47i along b and 16 + 24i nearly perpendicular to the ab plane.", "The remaining notes are on the crystal's structure and ground state.", "The crystal lies 40 meV per atom above another structure of this formula, a measured one (COD 1535520) in space group Pnma."]}, "run_times": {"this_property": ["r²SCAN single point with independent-particle optics (6 atoms, 420 k-points, 210-point k-mesh for the optics, 108 bands, k·p interpolation between the k-points): 2.9 min on 4 vCPUs (Intel Xeon)."]}}